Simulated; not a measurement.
{"formula": "Ti3SbN", "space_group": "Cmcm", "property": "electric field gradients and quadrupole couplings", "method": {"name": "r²SCAN", "program": "dft", "known_error": "In our tests on 74 crystals, 83 quadrupole couplings of various elements lay typically 10% from the measured ones, and within 25% four times in five, though small ones can be far off."}, "notes": ["The gradients are for atoms at rest. Vzz is the tensor's principal value of largest size. A coupling is the size of eQVzz/h, for the isotope's tabulated quadrupole moment Q (Stone, IAEA, INDC(NDS)-0833, 2021). A site's number counts its element's sites in the structure's order.", "Spin–orbit coupling is left out, which can move the gradients at and beside Sb. In our tests it moved some heavy elements' by next to nothing, and Bi's in Bi₂Se₃ by over half."], "caution": "Some of these results are doubtful; see the notes after them.", "values": {"sites": {"Ti1": {"Vzz_1e21_V_per_m2": 7.3, "asymmetry": 0.87, "isotope": "49Ti", "quadrupole_coupling_size_MHz": 43.6, "highest_NQR_line_MHz": 8.59}, "Ti2": {"Vzz_1e21_V_per_m2": 0.85, "asymmetry": 0.13, "isotope": "49Ti", "quadrupole_coupling_size_MHz": 5.07, "highest_NQR_line_MHz": 1.08}, "Sb": {"Vzz_1e21_V_per_m2": 9.56, "asymmetry": 0.77, "Vzz_axis": "along a", "isotope": "121Sb", "quadrupole_coupling_size_MHz": 126, "highest_NQR_line_MHz": 34.5}, "N": {"Vzz_1e21_V_per_m2": -0.85, "asymmetry": 0.9, "isotope": "14N", "quadrupole_coupling_size_MHz": 0.42, "highest_NQR_line_MHz": 0.41}}}, "structure": {"cell": {"a": 3.266, "b": 11.089, "c": 8.194}, "sites": [["Ti", "4c", 0, 0.0373, 0.25], ["Ti", "8f", 0, 0.3831, 0.0435], ["Sb", "4c", 0, 0.7443, 0.25], ["N", "4a", 0, 0, 0]], "relaxed_in": "r²SCAN", "starting_structure": "a calculated one, made by putting other elements into a structure from the Materials Project or the Crystallography Open Database and relaxing it with the learned potential PET-OMat"}, "ground_state": {"method": "r²SCAN", "program": "dft", "energy_above_hull_meV_per_atom": 13, "magnetic_order": "none"}, "notes_on_the_results": {"notes": ["By Löwdin's projections, Sb's p orbital along the axis of Vzz holds 1.19 electrons, and the two across it 1.33 each on average. These counts move charge from anions to cations, so they compare only between sites with like neighbours, and to about 0.03 electron. In our tests an imbalance of under 0.2 electron followed the gradient poorly.", "At Ti1, Ti2 and N, a coarser mesh of k-points may change the gradient by up to a quarter, or by 0.04 × 10²¹ V/m² where it is small.", "Where the asymmetry is near 1, Vzz's sign and axis say little."]}, "run_times": {"this_property": ["r²SCAN single point with electric field gradients, 2 runs (10 atoms): 13 s (1,280 k-points) and 25 s (2,880 k-points) on 16 vCPUs (AMD EPYC).", "r²SCAN single point (10 atoms, 600 k-points): 37 s on 4 vCPUs (AMD EPYC).", "Together these used 13 vCPU-minutes."]}}